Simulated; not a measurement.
{"formula": "Ga2SnBr6", "space_group": "R3", "property": "spin–orbit splittings at the band edges", "method": {"name": "r²SCAN with spin–orbit coupling", "program": "dft", "known_error": "In our tests on 11 semiconductors with no atom heavier than tellurium, r²SCAN's split-off energies were typically 5% under the measured ones (in Carrier and Wei, arXiv:cond-mat/0403409), while its gaps are usually too narrow, and its spin splittings have had only one test against measurement (Sakano et al., arXiv:1205.3005)."}, "notes": ["The bands, and so the gap, were made self-consistent with spin–orbit coupling, with no atom moved.", "Coordinates of k are in the reciprocal axes of the conventional cell.", "The remaining notes are on the crystal's structure and ground state.", "The gap of a halide in r²SCAN+rVV10 is typically 25 to 35% too narrow, by our tests."], "values": {"r²SCAN_gap_without_the_coupling_eV": 2.71, "r²SCAN_gap_with_the_coupling_eV": 2.65, "valence_top_at": "zone-boundary point k = (0, 0, 1.5)", "conduction_bottom_at": "near k = (0.31, 0.35, 0.63)", "valence_spin_splitting_meV": 0, "valence_spin_splitting_coefficient_α_eV_Å": "under 0.05", "conduction_spin_splitting_meV": 170}, "structure": {"cell": {"a": 6.791, "c": 21.894}, "sites": [["Ga", "3a", 0, 0, 0], ["Ga", "3a", 0, 0, 0.1084], ["Sn", "3a", 0, 0, 0.3872], ["Br", "9b", 0.006, 0.3321, 0.9609], ["Br", "9b", 0.0085, 0.6747, 0.1472]], "relaxed_in": "r²SCAN+rVV10", "starting_structure": "a calculated one from the Alexandria database"}, "ground_state": {"method": "r²SCAN+rVV10", "program": "dft", "energy_above_hull_meV_per_atom": 4, "magnetic_order": "none"}, "notes_on_the_results": {"notes": ["Without the coupling, neither edge is a threefold level that lies clear of the other bands, so no split-off energy is given.", "Spins at the valence edge: the band's two branches lie within 1 meV of each other. Near the zone-boundary point k = (0, 0, 1.5) they have no splitting that is linear in k, or one with a coefficient under 0.05 eV Å. The fit gives about 0.005, which is too small to be resolved here.", "Spins at the conduction edge: the band's two branches lie 172 meV apart, with their spins along [0 0 1]. The edge is a valley away from the k-points at which time reversal makes them meet, so it has no linear coefficient. Of such points the band comes nearest to the edge at the zone-boundary point k = (0, 0, 1.5), 4.6 meV higher, near which its branches part by 2αk, with α of 0.18 eV Å across [0 0 1] and next to nothing along it."]}, "run_times": {"this_property": ["r²SCAN single point, 2 runs (9 atoms): 7 s (50 k-points) and 19 s (196 k-points) on 4 vCPUs (Intel Xeon).", "r²SCAN single point with band energies, 2 runs (9 atoms, 50 k-points): 14 s (bands at 11 k-points) and 22 s (bands at 50 k-points) on 4 vCPUs (Intel Xeon).", "r²SCAN+SOC single point with band energies (9 atoms, 50 k-points, with a search for the band edges over many further k-points): 36 s on 16 vCPUs (Intel Xeon).", "Together these used 14 vCPU-minutes."]}}